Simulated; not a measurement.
{"formula": "BaSrVS4", "space_group": "P2_1/m", "property": "Bader charges", "method": {"name": "r²SCAN+rVV10, with Bader's analysis of the density", "program": "our DFT code", "known_error": "In our tests on over 100 crystals, our DFT code's and VASP's mean charges of an element differed by 0.01 e in the median, and by about 0.3 e at most, in perchlorates, where our DFT code's match a calculation with all the electrons."}, "notes": ["Sites are numbered by element in the order of the structure's list, and are given only where an element's atoms differ by 0.05 e or more.", "A Bader charge is not an oxidation state: in a salt it's usually smaller, and in an alloy it also counts how the atoms share the space.", "Our own script averages the atoms' charges, and gives any maximum of the density on a bond between two like atoms of a non-metal or metalloid to those atoms.", "The remaining notes are on the crystal's structure and ground state.", "r²SCAN+rVV10 can choose the wrong magnetic order, or give one to a crystal that really has none."], "caution": "The crystal's structure or ground state is in some doubt; see the notes after the results.", "structure": {"cell": {"a": 6.709, "b": 6.574, "c": 8.678, "beta": 108.63}, "sites": [["Ba", "2e", 0.213, 0.25, 0.4254], ["Sr", "2e", 0.2781, 0.25, 0.9527], ["V", "2e", 0.7135, 0.25, 0.8028], ["S", "2e", 0.8899, 0.25, 0.0634], ["S", "2e", 0.9149, 0.25, 0.6432], ["S", "4f", 0.5073, 0.0054, 0.2546]], "relaxed_in": "r²SCAN+rVV10", "starting_structure": "a calculated one from the Alexandria database"}, "values": {"mean_charges_e": {"Ba": 1.52, "Sr": 1.55, "V": 1.53, "S": -1.15}, "charges_of_unlike_sites_e": {"S1": -1.16, "S2": -1.2, "S3": -1.12}, "mean_basin_volumes_Å3": {"Ba": 26.9, "Sr": 18.8, "V": 10.0, "S": 31.4}}, "ground_state": {"method": "r²SCAN+rVV10", "program": "our DFT code", "energy_above_hull_meV_per_atom": 41, "magnetic_order": "ferromagnetic", "kind_of_order_is_decided_in_this_method": false}, "notes_on_the_results": {"notes": ["The remaining notes are on the crystal's structure and ground state.", "The magnetic order is undecided, since an order that lay near or below parallel spins in rougher runs has no final run on this structure.", "A distortion to a lower symmetry strains the crystal by up to 0.5% and shifts atoms by up to 0.03 Å, which is averaged out in the structure that is given.", "Calculated moments can open a gap as narrow as this crystal's in one that is really a metal, as r²SCAN's do in TaSe₂, though a real gap may also be wider."]}, "run_times": {"this_property": ["Our DFT code, r²SCAN+rVV10 single point with Bader charges (28 atoms, 60 k-points, spin-polarised): 3.1 min on 16 vCPUs (AMD EPYC)."]}}